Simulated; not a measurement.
{"material": "amorphous SiO₂/largely crystalline HfO₂ with an oxide layer of 75% Mo and 25% Sc", "family": "dipole layers between amorphous silica and largely crystalline hafnia", "design": {"dopant": "Sc", "codopant": "Mo", "share": 75}, "added_cations_1e14_per_cm2": {"Mo": 5.44, "Sc": 1.81}, "method": "Learned potentials made this structure. NEP89 quenched the two films, and PET-MAD relaxed them, and then, with every mass set to 25 u, melted the middle of the stack at 5000 K, held it at 3200 K for 4.5 ps, cooled it to 1400 K in 9 ps and then to 100 K, and relaxed it. r²SCAN at 500 eV (PAW, Γ point, dipole correction) then relaxed it for up to 12 steps, towards 0.12 eV/Å. Atoms tagged 0 stayed where the potentials put them, and those tagged 2 moved as one body. The undoped stacks' and crystalline oxides' values were calculated beforehand in the DFT code, with the same PAW files. A threshold shift is the vacuum step of a blank, which is the same stack with a layer of HfO₂, less this stack's.", "check_against_measurements": "This method missed its check: for six elements, differences between mean shifts were 0.32 V off, where 0.25 was allowed and predicting no change gives 0.44. That supports a large change's direction, and not its size. The other quantities are unchecked. No measured shift was compared for Mo. Measured with Sc alone, in other stacks: −0.05 V for a whole film of its oxide, with fixed charge taken out (Adachi et al., ECS Transactions 11(4), 157, 2007).", "limits": "There is no silicon channel, gate metal or fixed charge, and the layer was put at the interface by hand. The potentials have no explicit long-range electrostatics. PET-MAD's energies favour large dipoles more than r²SCAN's do, so it probably exaggerates differences between layers. The slab's free faces can set its gap. The melt's height is fixed by an assumed volume for each oxide, which the added thickness mostly repeats.", "note": "This is one small glass. Its step scatters from glass to glass by 0.6 to 1.2 V, depending on the layer, so only the mean of many is a prediction. A state's shares are as the DFT code divides it among the atoms, and another division would give other shares.", "zero_of_the_shifts": "The blank only adds HfO₂ to HfO₂, which should shift nothing, yet its vacuum step lies 0.26 ± 0.05 V from that of the stack with no layer, for an unknown cause. So the zero of these shifts is unsure by about that much, and those from the blank were mostly more negative than the measured ones. This layer's mean shift is negative from the blank and positive from the stack with no layer, so the calculation doesn't show which way it moves a threshold.", "threshold_shift_of_all_cells_V": {"mean": -0.142, "standard_error": 0.07, "cells": 127, "mean_from_the_stack_with_no_layer": 0.121}, "r2SCAN": {"vacuum_step_hafnia_less_silica_eV": -0.488, "slab_gap_eV": 2.094, "highest_filled_state_shares": {"O": 0.95, "Si": 0.0, "Hf": 0.05, "Mo": 0.0, "Sc": 0.0}, "lowest_empty_state_shares": {"O": 0.37, "Si": 0.01, "Hf": 0.03, "Mo": 0.59, "Sc": 0.0}, "threshold_shift_V": -0.877, "largest_force_left_eV_per_angstrom": 0.081, "dopants": {"Mo": {"effective_coordination_number": 4.06, "oxygen_bond_angstrom": 1.792, "share_of_its_oxygens_on_Si": 0.23, "share_of_its_oxygens_on_Hf": 0.5}, "Sc": {"effective_coordination_number": 5.94, "oxygen_bond_angstrom": 2.127, "share_of_its_oxygens_on_Si": 0.0, "share_of_its_oxygens_on_Hf": 0.92}}, "Si_O_Si_bridges": 45, "oxygens_on_one_Si": 6, "O_O_bonds": 0}, "structure_from_the_learned_potentials": {"cell_angstrom": [10.5, 10.5, 30.0], "elements": "O O O O O Si Si O Si Si Si Si O O O O O O Si O O O Si O Si Si O Si Si O O O O O O Si O O O O Si O O O O Si Si Si O O O Si Si Si O O O O O O O Si O O O Si O O Si Si O O Hf O O O Hf Hf O O O O Hf O O Hf O O Hf O Hf O O O Hf O O O O O Hf Hf O O O O O O O Hf O O O O O O O Hf Hf Hf Hf O O O O O Hf O O Hf Hf O O Hf Hf O O Hf Hf O Hf Hf O O O Mo Mo Sc O O O O O O O Mo Mo O O O Sc O O Mo O O Mo O O O O O O", "tags": "00011101110100101100001110110011101000110001010010101100001001111000111112211211212111211122221112222112222221121112112221112222221211211211122111111111111111111111111111111", "positions_angstrom": [[0.65, 7.372, 8.479], [7.923, 1.244, 8.708], [8.606, 9.774, 5.695], [1.294, 3.642, 12.411], [2.828, 9.659, 10.658], [7.626, 6.912, 9.854], [7.054, 9.508, 6.137], [6.309, 7.543, 10.554], [8.115, 2.836, 9.064], [5.205, 6.663, 11.356], [3.577, 5.791, 7.07], [3.895, 0.948, 13.657], [9.646, 9.429, 8.002], [1.666, 3.479, 5.143], [1.856, 5.717, 10.858], [0.365, 2.667, 7.241], [9.946, 5.313, 11.902], [4.11, 7.671, 11.927], [6.63, 6.561, 6.873], [2.725, 1.775, 6.764], [2.504, 6.864, 6.471], [7.392, 6.573, 8.317], [2.22, 2.591, 11.62], [1.358, 1.316, 11.132], [6.212, 4.238, 12.859], [6.426, 0.661, 8.445], [5.649, 0.828, 9.914], [8.725, 4.449, 11.335], [10.016, 9.482, 6.434], [9.395, 3.806, 5.37], [9.192, 3.303, 10.225], [7.815, 5.489, 10.539], [5.414, 1.404, 14.146], [0.58, 0.2, 6.251], [5.458, 3.083, 11.969], [1.262, 1.297, 7.254], [8.175, 3.65, 7.683], [7.003, 2.709, 5.444], [6.731, 3.125, 9.87], [4.5, 5.559, 10.42], [0.353, 3.848, 6.094], [1.536, 0.612, 8.683], [5.041, 6.431, 7.161], [3.285, 2.067, 12.695], [3.737, 4.37, 6.324], [3.268, 9.019, 12.091], [5.783, 1.675, 5.753], [3.136, 2.977, 5.759], [7.804, 3.949, 12.6], [4.432, 2.27, 5.026], [4.875, 3.708, 19.272], [7.929, 3.869, 6.096], [3.044, 4.999, 10.027], [1.528, 0.017, 10.183], [6.676, 9.743, 7.71], [6.801, 7.912, 5.968], [5.627, 1.62, 7.387], [6.175, 0.134, 5.311], [8.177, 1.205, 14.95], [0.434, 5.36, 6.711], [0.163, 8.031, 6.018], [10.163, 8.474, 9.198], [0.338, 9.436, 10.301], [5.86, 5.781, 12.541], [4.223, 10.122, 12.792], [0.928, 6.899, 6.924], [2.892, 5.455, 8.501], [7.207, 5.324, 5.986], [6.186, 2.031, 10.933], [1.023, 5.216, 12.154], [2.919, 3.395, 10.362], [2.035, 8.695, 13.098], [10.371, 2.503, 19.451], [1.551, 0.103, 22.961], [10.295, 8.208, 24.971], [8.462, 6.12, 15.603], [6.915, 7.624, 19.771], [3.298, 1.52, 23.445], [10.473, 6.55, 21.273], [10.357, 9.294, 21.174], [6.8, 0.15, 24.916], [1.528, 1.251, 19.586], [10.296, 6.768, 23.448], [10.092, 4.867, 17.428], [3.495, 9.22, 20.884], [8.488, 4.821, 20.87], [5.047, 7.883, 23.158], [5.554, 9.037, 18.985], [1.679, 10.241, 20.857], [3.52, 4.691, 16.619], [5.048, 9.356, 24.546], [8.559, 5.354, 22.962], [3.298, 0.151, 24.918], [8.544, 7.88, 23.16], [3.33, 2.388, 19.65], [3.362, 1.218, 21.344], [6.808, 1.224, 21.325], [6.794, 8.209, 24.974], [5.047, 2.634, 23.154], [6.799, 5.399, 24.917], [5.048, 4.106, 24.545], [1.618, 5.154, 20.863], [9.99, 7.585, 17.486], [10.3, 5.4, 24.921], [3.298, 5.401, 24.919], [3.298, 8.21, 24.972], [8.559, 0.103, 22.962], [1.55, 5.353, 22.962], [10.3, 0.148, 24.919], [10.369, 7.831, 19.71], [1.544, 8.849, 19.346], [8.548, 2.632, 23.159], [3.228, 6.487, 21.262], [6.901, 2.213, 17.233], [1.471, 6.12, 13.392], [1.547, 7.881, 23.161], [1.596, 9.105, 15.72], [1.571, 5.189, 17.439], [3.296, 6.771, 23.447], [6.795, 6.77, 23.448], [1.548, 9.356, 24.547], [7.408, 9.851, 16.776], [6.863, 6.392, 21.35], [9.967, 1.344, 21.101], [5.052, 0.107, 22.961], [10.3, 2.959, 24.969], [8.548, 9.355, 24.547], [6.796, 2.96, 24.97], [1.551, 2.631, 23.157], [1.55, 4.105, 24.546], [8.51, 10.309, 20.903], [3.3, 2.959, 24.971], [3.619, 8.439, 17.405], [4.975, 5.082, 20.803], [6.797, 1.522, 23.446], [1.674, 3.649, 18.831], [10.444, 3.993, 20.886], [8.551, 4.105, 24.546], [5.178, 10.37, 20.824], [4.961, 1.188, 19.341], [5.719, 8.574, 17.035], [10.299, 1.518, 23.445], [5.049, 5.356, 22.96], [8.597, 6.167, 19.368], [8.62, 8.782, 19.492], [5.165, 5.092, 15.966], [8.062, 0.951, 17.316], [6.583, 2.524, 19.594], [3.179, 3.895, 21.07], [1.681, 6.308, 19.062], [8.498, 3.317, 19.438], [5.229, 6.846, 15.784], [5.711, 4.152, 14.431], [7.033, 9.477, 13.791], [6.338, 4.765, 17.125], [1.188, 7.655, 14.483], [7.045, 0.653, 13.749], [2.894, 0.716, 14.873], [7.853, 0.717, 19.108], [5.087, 6.543, 19.413], [3.399, 7.796, 19.484], [9.766, 1.54, 17.546], [7.219, 1.214, 11.956], [8.828, 6.3, 17.242], [1.491, 6.507, 15.899], [2.866, 0.684, 17.549], [3.085, 9.985, 16.371], [10.063, 7.932, 14.287], [4.844, 9.917, 15.808], [6.678, 3.944, 21.075], [6.787, 9.13, 21.203], [7.185, 7.268, 17.645], [8.933, 7.821, 10.002]]}, "structure_after_r2SCAN": {"cell_angstrom": [10.5, 10.5, 30.0], "elements": "O O O O O Si Si O Si Si Si Si O O O O O O Si O O O Si O Si Si O Si Si O O O O O O Si O O O O Si O O O O Si Si Si O O O Si Si Si O O O O O O O Si O O O Si O O Si Si O O Hf O O O Hf Hf O O O O Hf O O Hf O O Hf O Hf O O O Hf O O O O O Hf Hf O O O O O O O Hf O O O O O O O Hf Hf Hf Hf O O O O O Hf O O Hf Hf O O Hf Hf O O Hf Hf O Hf Hf O O O Mo Mo Sc O O O O O O O Mo Mo O O O Sc O O Mo O O Mo O O O O O O", "tags": "00011101110100101100001110110011101000110001010010101100001001111000111112211211212111211122221112222112222221121112112221112222221211211211122111111111111111111111111111111", "positions_angstrom": [[0.65, 7.372, 8.479], [7.923, 1.244, 8.708], [8.606, 9.774, 5.695], [1.614, 3.564, 12.525], [2.819, 9.684, 10.71], [7.659, 6.884, 9.857], [7.054, 9.508, 6.137], [6.323, 7.449, 10.566], [8.129, 2.832, 9.057], [5.199, 6.547, 11.305], [3.577, 5.791, 7.07], [4.053, 0.725, 13.575], [9.646, 9.429, 8.002], [1.666, 3.479, 5.143], [1.942, 5.595, 10.883], [0.365, 2.667, 7.241], [10.101, 5.088, 11.985], [4.008, 7.507, 11.748], [6.63, 6.561, 6.873], [2.725, 1.775, 6.764], [2.504, 6.864, 6.471], [7.392, 6.573, 8.317], [2.34, 2.476, 11.588], [1.299, 1.328, 11.115], [6.259, 4.179, 12.833], [6.426, 0.661, 8.445], [5.646, 0.832, 9.9], [8.823, 4.39, 11.339], [10.016, 9.482, 6.434], [9.395, 3.806, 5.37], [9.231, 3.255, 10.198], [7.993, 5.493, 10.544], [5.564, 1.219, 14.027], [0.58, 0.2, 6.251], [5.488, 3.038, 11.95], [1.262, 1.297, 7.254], [8.175, 3.65, 7.683], [7.003, 2.709, 5.444], [6.747, 3.141, 9.85], [4.589, 5.397, 10.352], [0.353, 3.848, 6.094], [1.536, 0.612, 8.683], [5.041, 6.431, 7.161], [3.434, 1.732, 12.492], [3.737, 4.37, 6.324], [3.262, 8.888, 12.073], [5.783, 1.675, 5.753], [3.136, 2.977, 5.759], [7.845, 3.916, 12.562], [4.432, 2.27, 5.026], [5.073, 3.278, 19.153], [7.929, 3.869, 6.096], [3.097, 4.898, 9.996], [1.521, 0.019, 10.192], [6.676, 9.743, 7.71], [6.801, 7.912, 5.968], [5.627, 1.62, 7.387], [6.175, 0.134, 5.311], [8.365, 1.037, 14.782], [0.434, 5.36, 6.711], [0.163, 8.031, 6.018], [10.163, 8.476, 9.196], [0.347, 9.424, 10.298], [5.839, 5.711, 12.537], [4.352, 9.831, 12.813], [0.928, 6.899, 6.924], [2.892, 5.455, 8.501], [7.207, 5.324, 5.986], [6.229, 2.02, 10.905], [1.185, 5.099, 12.229], [2.97, 3.284, 10.293], [2.06, 8.584, 13.11], [10.56, 2.059, 19.36], [1.736, -0.373, 22.855], [10.48, 7.732, 24.865], [8.566, 5.813, 15.475], [7.096, 7.199, 19.67], [3.483, 1.043, 23.338], [10.598, 6.062, 21.161], [10.543, 8.817, 21.09], [6.985, -0.326, 24.81], [1.698, 0.795, 19.47], [10.481, 6.292, 23.341], [10.25, 4.524, 17.217], [3.681, 8.775, 20.764], [8.684, 4.401, 20.758], [5.232, 7.406, 23.051], [5.836, 8.695, 18.896], [1.851, 9.802, 20.756], [3.676, 4.332, 16.579], [5.233, 8.88, 24.44], [8.744, 4.878, 22.855], [3.483, -0.326, 24.811], [8.73, 7.404, 23.053], [3.527, 1.921, 19.481], [3.543, 0.763, 21.21], [7.016, 0.767, 21.205], [6.979, 7.732, 24.868], [5.232, 2.158, 23.048], [6.984, 4.923, 24.81], [5.233, 3.629, 24.438], [1.798, 4.686, 20.764], [10.12, 7.234, 17.381], [10.486, 4.923, 24.815], [3.483, 4.925, 24.813], [3.484, 7.734, 24.866], [8.744, -0.374, 22.855], [1.735, 4.877, 22.856], [10.485, -0.328, 24.813], [10.534, 7.382, 19.619], [1.708, 8.411, 19.251], [8.733, 2.155, 23.053], [3.391, 6.039, 21.152], [7.095, 1.846, 17.156], [1.603, 6.029, 13.443], [1.732, 7.405, 23.054], [1.862, 9.0, 15.75], [1.712, 4.786, 17.334], [3.481, 6.294, 23.34], [6.98, 6.294, 23.341], [1.733, 8.879, 24.44], [7.664, 9.536, 16.6], [7.06, 5.937, 21.23], [10.178, 0.873, 21.012], [5.238, -0.369, 22.855], [10.485, 2.482, 24.862], [8.733, 8.878, 24.44], [6.981, 2.484, 24.864], [1.736, 2.155, 23.051], [1.735, 3.628, 24.44], [8.7, 9.853, 20.816], [3.485, 2.483, 24.864], [3.837, 8.381, 17.404], [5.156, 4.639, 20.681], [6.982, 1.045, 23.339], [1.808, 3.228, 18.694], [10.637, 3.521, 20.794], [8.736, 3.629, 24.44], [5.375, 9.927, 20.733], [5.191, 0.758, 19.255], [5.963, 8.337, 16.958], [10.484, 1.042, 23.338], [5.234, 4.879, 22.854], [8.765, 5.74, 19.219], [8.801, 8.351, 19.405], [5.303, 4.835, 15.983], [8.304, 0.622, 17.212], [6.785, 2.104, 19.496], [3.356, 3.446, 20.919], [1.813, 5.874, 18.97], [8.702, 2.91, 19.331], [5.305, 6.593, 15.823], [5.815, 4.0, 14.397], [7.238, 9.358, 13.535], [6.514, 4.473, 17.094], [1.372, 7.533, 14.611], [7.218, 0.531, 13.593], [3.104, 0.59, 14.842], [8.157, 0.312, 18.987], [5.246, 6.152, 19.316], [3.523, 7.355, 19.409], [9.998, 1.22, 17.355], [7.341, 1.218, 11.836], [8.971, 5.944, 17.109], [1.771, 6.342, 15.961], [3.212, 0.701, 17.493], [3.369, 9.899, 16.378], [10.228, 7.761, 14.538], [5.081, 9.742, 15.755], [6.868, 3.508, 20.96], [6.975, 8.672, 21.131], [7.349, 6.948, 17.537], [8.919, 7.855, 9.992]]}, "run_times": ["melt and quench of 2 cells with the learned potential PET-MAD, 64 runs (173 atoms): 3,276 to 6,754 s each on 4 vCPUs (AMD EPYC).", "r²SCAN relaxation, 128 runs (173 atoms): 110 to 1,056 s each on 16 vCPUs (AMD EPYC, Intel Xeon).", "HSE06 single point, 4 runs (173 atoms): 512 to 878 s each on 16 vCPUs (AMD EPYC, Intel Xeon)."]}